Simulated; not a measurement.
{"material": "amorphous SiO₂/largely crystalline HfO₂ with an oxide layer of 50% Al and 50% Tc", "family": "dipole layers between amorphous silica and largely crystalline hafnia", "design": {"dopant": "Tc", "codopant": "Al", "share": 50}, "added_cations_1e14_per_cm2": {"Al": 3.63, "Tc": 3.63}, "method": "Learned potentials made this structure. NEP89 quenched the two films, and PET-MAD relaxed them, and then, with every mass set to 25 u, melted the middle of the stack at 5000 K, held it at 3200 K for 4.5 ps, cooled it to 1400 K in 9 ps and then to 100 K, and relaxed it. r²SCAN at 500 eV (PAW, Γ point, dipole correction) then relaxed it for up to 12 steps, towards 0.12 eV/Å. Atoms tagged 0 stayed where the potentials put them, and those tagged 2 moved as one body. The undoped stacks' and crystalline oxides' values were calculated beforehand in the DFT code, with the same PAW files. A threshold shift is the vacuum step of a blank, which is the same stack with a layer of HfO₂, less this stack's. In trials with Tc alone, no chain of bonds joined the silica to the hafnia in 8 of 11 cells. The shift of such a cell is that of two separate faces with the oxide between them, and not of a bonded gate stack.", "check_against_measurements": "This method missed its check: for six elements, differences between mean shifts were 0.32 V off, where 0.25 was allowed and predicting no change gives 0.44. That supports a large change's direction, and not its size. The other quantities are unchecked. Measured with Al alone, in other stacks: +40 mV for each 10¹⁴/cm² (Suarez-Segovia et al., IEEE Electron Device Letters), and +0.12 V for 0.56 nm of its oxide (Zheng et al., IEEE Transactions on Electron Devices, 2022). No measured shift was compared for Tc.", "limits": "There is no silicon channel, gate metal or fixed charge, and the layer was put at the interface by hand. The potentials have no explicit long-range electrostatics. PET-MAD's energies favour large dipoles more than r²SCAN's do, so it probably exaggerates differences between layers. The slab's free faces can set its gap. The melt's height is fixed by an assumed volume for each oxide, which the added thickness mostly repeats.", "note": "This is one small glass. Its step scatters from glass to glass by 0.6 to 1.2 V, depending on the layer, so only the mean of many is a prediction. A state's shares are as the DFT code divides it among the atoms, and another division would give other shares.", "zero_of_the_shifts": "The blank only adds HfO₂ to HfO₂, which should shift nothing, yet its vacuum step lies 0.26 ± 0.05 V from that of the stack with no layer, for an unknown cause. So the zero of these shifts is unsure by about that much, and those from the blank were mostly more negative than the measured ones.", "r2SCAN": {"vacuum_step_hafnia_less_silica_eV": -1.645, "slab_gap_eV": 2.068, "highest_filled_state_shares": {"O": 0.95, "Si": 0.0, "Hf": 0.05, "Al": 0.0, "Tc": 0.0}, "lowest_empty_state_shares": {"O": 0.47, "Si": 0.0, "Hf": 0.01, "Al": 0.01, "Tc": 0.51}, "threshold_shift_V": 0.871, "largest_force_left_eV_per_angstrom": 0.112, "dopants": {"Al": {"effective_coordination_number": 4.34, "oxygen_bond_angstrom": 1.807, "share_of_its_oxygens_on_Si": 0.07, "share_of_its_oxygens_on_Hf": 0.87}, "Tc": {"effective_coordination_number": 3.9, "oxygen_bond_angstrom": 1.734, "share_of_its_oxygens_on_Si": 0.17, "share_of_its_oxygens_on_Hf": 0.39}}, "Si_O_Si_bridges": 45, "oxygens_on_one_Si": 6, "O_O_bonds": 0}, "structure_from_the_learned_potentials": {"cell_angstrom": [10.5, 10.5, 31.0], "elements": "O O O O O O Si O O O O Si O Si O O O O O O Si Si O O O Si O O Si Si O O Si O O O Si Si O O O Si O Si O Si O O O O O Si Si Si O O Si Si O Si O Si O Si O O O Si O O O Si O O O Hf O O O Hf Hf Hf O O O Hf Hf O O O O O O O O O O O Hf O O Hf O Hf O Hf O O Hf Hf O O Hf O O Hf Hf Hf O O O O O Hf Hf Hf O O O O O O Hf O O O Hf Hf O O Hf Hf O O Al O O O O O O Tc O Al O O O Al O Al O Tc O O O Tc O O O Tc O O", "tags": "1000110101101101010001000110101111010011010010111001100011011011001000101211222212112122121222211111122121122121211221122221211112122112111222121111111111111111111111111111", "positions_angstrom": [[0.49, 0.265, 17.98], [0.661, 9.747, 8.439], [6.392, 0.08, 6.174], [7.056, 6.276, 8.064], [0.445, 0.35, 13.647], [6.987, 4.101, 10.113], [3.548, 4.322, 8.686], [4.453, 8.541, 11.33], [1.014, 5.761, 5.816], [2.068, 8.484, 10.209], [6.545, 8.36, 12.892], [2.032, 4.522, 6.115], [5.273, 6.106, 11.966], [7.572, 8.8, 9.812], [0.21, 8.219, 6.321], [8.705, 2.213, 9.787], [8.786, 9.761, 7.164], [3.66, 5.364, 9.916], [6.623, 9.384, 8.589], [3.448, 2.837, 9.334], [7.683, 5.137, 8.995], [5.736, 7.631, 11.692], [4.848, 4.446, 7.717], [6.923, 8.059, 6.239], [3.56, 4.6, 5.464], [9.878, 6.864, 9.625], [8.356, 7.255, 14.969], [0.083, 6.417, 8.228], [1.662, 9.955, 9.671], [8.781, 2.547, 8.189], [9.16, 8.331, 12.696], [1.124, 4.188, 11.958], [2.882, 8.284, 11.604], [7.345, 2.12, 17.364], [0.452, 0.403, 6.061], [2.311, 1.755, 12.396], [10.4, 6.648, 6.618], [6.131, 1.59, 6.742], [0.273, 6.421, 10.902], [10.121, 5.971, 13.387], [1.228, 3.154, 5.666], [2.271, 3.34, 12.677], [7.602, 1.926, 7.301], [0.953, 1.858, 6.627], [9.105, 8.305, 9.464], [5.069, 4.354, 6.11], [8.645, 5.924, 9.95], [6.706, 7.575, 10.408], [7.682, 2.257, 12.239], [2.431, 1.623, 7.237], [10.278, 2.245, 7.682], [1.495, 0.329, 12.431], [7.856, 9.275, 12.559], [3.51, 1.493, 8.429], [5.62, 2.829, 5.79], [5.017, 1.381, 7.895], [9.628, 7.408, 13.979], [8.103, 3.194, 10.969], [8.871, 6.285, 6.131], [3.81, 5.542, 11.537], [0.92, 0.235, 10.893], [7.275, 6.494, 6.473], [9.168, 4.207, 11.64], [10.386, 5.225, 11.972], [2.263, 4.556, 7.727], [8.531, 4.134, 8.057], [7.734, 9.855, 11.038], [10.399, 9.663, 6.994], [6.222, 5.468, 5.718], [3.064, 0.186, 9.238], [2.772, 6.715, 12.047], [7.186, 9.444, 7.054], [4.268, 2.13, 16.953], [4.062, 10.229, 25.524], [2.318, 6.753, 19.78], [5.692, 2.16, 18.37], [9.298, 2.582, 23.523], [7.558, 7.788, 25.479], [7.564, 10.231, 25.527], [5.81, 3.83, 25.107], [4.86, 0.228, 20.616], [7.561, 1.171, 24.002], [0.153, 3.917, 21.287], [5.788, 6.575, 19.725], [4.06, 2.536, 25.474], [2.472, 1.118, 17.645], [4.064, 6.416, 24.001], [9.311, 0.052, 23.713], [0.557, 6.609, 21.924], [4.059, 4.979, 25.532], [2.208, 0.025, 16.033], [2.304, 2.576, 23.522], [0.565, 4.976, 25.536], [9.306, 7.83, 23.521], [5.813, 0.053, 23.71], [7.629, 6.612, 21.852], [3.713, 1.32, 21.855], [8.008, 3.893, 21.582], [2.126, 2.781, 21.396], [7.169, 7.112, 17.614], [4.005, 8.98, 21.053], [5.814, 9.081, 25.099], [5.807, 2.579, 23.519], [3.967, 5.673, 19.762], [7.56, 4.98, 25.536], [8.199, 0.328, 17.453], [5.442, 4.371, 18.515], [0.555, 2.534, 25.477], [9.308, 3.83, 25.111], [5.925, 7.673, 21.392], [5.813, 5.3, 23.717], [1.816, 1.829, 19.629], [7.561, 6.419, 24.007], [4.09, 6.554, 21.788], [9.1, 1.652, 20.141], [2.315, 9.078, 25.099], [0.565, 6.413, 24.004], [9.404, 5.648, 21.18], [7.521, 1.327, 21.945], [2.32, 7.825, 23.515], [7.554, 2.537, 25.479], [4.068, 7.786, 25.472], [9.313, 5.303, 23.724], [10.387, 8.357, 18.749], [4.061, 1.167, 23.999], [2.242, 7.851, 21.365], [9.038, 9.764, 19.518], [5.62, 2.431, 20.412], [0.472, 1.407, 21.898], [0.57, 7.784, 25.471], [0.304, 8.219, 14.745], [2.313, 5.298, 23.714], [9.312, 9.082, 25.104], [4.098, 0.596, 18.855], [6.688, 0.485, 19.131], [0.563, 10.225, 25.53], [0.281, 0.577, 19.983], [0.384, 10.05, 15.503], [4.265, 2.156, 14.426], [2.309, 0.05, 23.71], [0.56, 1.166, 24.004], [2.311, 3.829, 25.107], [2.883, 7.084, 15.194], [5.814, 7.828, 23.515], [9.385, 2.668, 21.648], [3.642, 4.1, 12.244], [8.13, 4.916, 19.132], [9.733, 6.754, 19.56], [9.639, 2.838, 13.937], [2.075, 3.576, 14.287], [4.258, 4.578, 15.693], [2.356, 6.726, 16.735], [1.53, 8.125, 17.464], [7.884, 8.166, 16.338], [1.241, 5.48, 16.663], [2.013, 2.801, 16.67], [3.75, 6.249, 17.693], [7.823, 0.25, 20.479], [7.913, 0.013, 13.584], [6.588, 2.867, 21.762], [7.01, 9.658, 16.533], [8.348, 1.788, 13.998], [9.213, 0.835, 15.676], [1.03, 9.19, 20.351], [7.141, 2.511, 14.864], [6.902, 5.419, 18.087], [9.404, 8.866, 17.03], [7.248, 4.732, 16.615], [6.604, 9.522, 21.11], [3.423, 3.142, 15.486], [3.317, 4.069, 20.621], [2.399, 9.464, 12.618]]}, "structure_after_r2SCAN": {"cell_angstrom": [10.5, 10.5, 31.0], "elements": "O O O O O O Si O O O O Si O Si O O O O O O Si Si O O O Si O O Si Si O O Si O O O Si Si O O O Si O Si O Si O O O O O Si Si Si O O Si Si O Si O Si O Si O O O Si O O O Si O O O Hf O O O Hf Hf Hf O O O Hf Hf O O O O O O O O O O O Hf O O Hf O Hf O Hf O O Hf Hf O O Hf O O Hf Hf Hf O O O O O Hf Hf Hf O O O O O O Hf O O O Hf Hf O O Hf Hf O O Al O O O O O O Tc O Al O O O Al O Al O Tc O O O Tc O O O Tc O O", "tags": "1000110101101101010001000110101111010011010010111001100011011011001000101211222212112122121222211111122121122121211221122221211112122112111222121111111111111111111111111111", "positions_angstrom": [[0.483, 0.356, 17.881], [0.661, 9.747, 8.439], [6.392, 0.08, 6.174], [7.056, 6.276, 8.064], [0.454, 0.354, 13.619], [6.983, 4.107, 10.115], [3.548, 4.322, 8.686], [4.481, 8.535, 11.369], [1.014, 5.761, 5.816], [2.105, 8.48, 10.198], [6.594, 8.324, 12.899], [2.032, 4.522, 6.115], [5.285, 6.093, 11.971], [7.567, 8.799, 9.811], [0.21, 8.219, 6.321], [8.712, 2.222, 9.79], [8.786, 9.761, 7.164], [3.668, 5.379, 9.903], [6.623, 9.384, 8.589], [3.448, 2.837, 9.334], [7.683, 5.137, 8.995], [5.76, 7.615, 11.707], [4.848, 4.446, 7.717], [6.923, 8.059, 6.239], [3.56, 4.6, 5.464], [9.873, 6.869, 9.616], [8.444, 7.275, 14.961], [0.083, 6.417, 8.228], [1.671, 9.945, 9.662], [8.781, 2.547, 8.189], [9.212, 8.351, 12.692], [1.115, 4.169, 11.848], [2.904, 8.282, 11.601], [7.383, 2.176, 17.291], [0.452, 0.403, 6.061], [2.323, 1.749, 12.368], [10.4, 6.648, 6.618], [6.131, 1.59, 6.742], [0.275, 6.435, 10.886], [10.187, 5.979, 13.367], [1.228, 3.154, 5.666], [2.257, 3.338, 12.592], [7.602, 1.926, 7.301], [0.953, 1.858, 6.627], [9.096, 8.304, 9.452], [5.069, 4.354, 6.11], [8.647, 5.921, 9.95], [6.704, 7.573, 10.406], [7.682, 2.255, 12.232], [2.431, 1.623, 7.237], [10.278, 2.245, 7.682], [1.506, 0.322, 12.409], [7.885, 9.265, 12.559], [3.51, 1.493, 8.429], [5.62, 2.829, 5.79], [5.017, 1.381, 7.895], [9.709, 7.421, 13.96], [8.104, 3.204, 10.963], [8.871, 6.285, 6.131], [3.822, 5.546, 11.521], [0.918, 0.216, 10.882], [7.275, 6.494, 6.473], [9.149, 4.225, 11.659], [10.395, 5.23, 11.944], [2.263, 4.556, 7.727], [8.531, 4.134, 8.057], [7.741, 9.847, 11.042], [10.399, 9.663, 6.994], [6.222, 5.468, 5.718], [3.064, 0.186, 9.238], [2.783, 6.712, 12.041], [7.186, 9.444, 7.054], [4.248, 2.257, 16.963], [4.107, 10.242, 25.433], [2.356, 6.795, 19.674], [5.731, 2.23, 18.294], [9.343, 2.596, 23.432], [7.603, 7.802, 25.388], [7.609, 10.245, 25.436], [5.854, 3.843, 25.016], [4.926, 0.243, 20.524], [7.606, 1.185, 23.911], [0.197, 3.938, 21.198], [5.836, 6.608, 19.617], [4.104, 2.55, 25.383], [2.536, 1.174, 17.591], [4.109, 6.43, 23.91], [9.356, 0.066, 23.622], [0.608, 6.632, 21.835], [4.104, 4.993, 25.441], [2.252, 0.113, 15.972], [2.349, 2.589, 23.431], [0.609, 4.989, 25.446], [9.351, 7.843, 23.43], [5.858, 0.067, 23.619], [7.667, 6.618, 21.758], [3.772, 1.337, 21.768], [8.053, 3.895, 21.531], [2.184, 2.788, 21.31], [7.323, 7.18, 17.639], [4.059, 9.002, 20.983], [5.859, 9.095, 25.008], [5.852, 2.593, 23.428], [3.997, 5.708, 19.667], [7.604, 4.994, 25.445], [8.266, 0.397, 17.41], [5.45, 4.428, 18.45], [0.599, 2.547, 25.386], [9.353, 3.844, 25.02], [5.976, 7.686, 21.309], [5.858, 5.314, 23.626], [1.871, 1.833, 19.555], [7.606, 6.433, 23.916], [4.139, 6.559, 21.675], [9.136, 1.669, 20.072], [2.36, 9.092, 25.008], [0.61, 6.427, 23.913], [9.454, 5.662, 21.094], [7.528, 1.322, 21.852], [2.365, 7.839, 23.424], [7.599, 2.551, 25.388], [4.113, 7.8, 25.381], [9.357, 5.317, 23.633], [10.455, 8.364, 18.677], [4.106, 1.181, 23.908], [2.286, 7.872, 21.27], [9.094, 9.776, 19.445], [5.646, 2.488, 20.33], [0.513, 1.429, 21.81], [0.614, 7.798, 25.38], [0.4, 8.229, 14.71], [2.358, 5.311, 23.623], [9.357, 9.096, 25.013], [4.143, 0.587, 18.78], [6.738, 0.539, 19.066], [0.607, 10.238, 25.439], [0.318, 0.6, 19.893], [0.43, 10.07, 15.492], [4.231, 2.207, 14.484], [2.354, 0.063, 23.62], [0.605, 1.179, 23.913], [2.355, 3.843, 25.016], [3.225, 7.525, 15.126], [5.859, 7.842, 23.424], [9.44, 2.695, 21.566], [3.636, 4.096, 12.209], [8.141, 4.94, 19.134], [9.805, 6.766, 19.47], [9.657, 2.844, 13.868], [2.02, 3.614, 14.199], [4.168, 4.682, 15.622], [2.563, 6.978, 16.557], [1.628, 8.251, 17.389], [7.967, 8.209, 16.31], [1.512, 5.701, 16.291], [1.994, 2.906, 16.66], [3.87, 6.472, 17.61], [7.874, 0.254, 20.399], [7.908, 0.011, 13.582], [6.627, 2.882, 21.678], [7.092, 9.696, 16.516], [8.365, 1.793, 13.97], [9.247, 0.878, 15.616], [1.075, 9.213, 20.265], [7.177, 2.524, 14.858], [6.938, 5.499, 18.079], [9.503, 8.916, 16.95], [7.275, 4.813, 16.606], [6.669, 9.512, 21.008], [3.326, 3.242, 15.437], [3.311, 4.111, 20.516], [2.412, 9.466, 12.601]]}, "run_times": ["melt and quench of 2 cells with the learned potential PET-MAD, 64 runs (172 atoms): 3,551 to 6,414 s each on 4 vCPUs (AMD EPYC, Intel Xeon).", "r²SCAN relaxation, 128 runs (172 atoms): 168 to 1,793 s each on 16 vCPUs (AMD EPYC, Intel Xeon).", "HSE06 single point, 2 runs (172 atoms): 1,101 to 1,253 s each on 16 vCPUs (AMD EPYC, Intel Xeon)."]}